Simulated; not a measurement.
{"formula": "Ba4B11O20F", "space_group": "Cmc2_1", "property": "relaxed structure and ground state", "method": {"name": "PBEsol", "program": "dft", "in_general": "The crystal is relaxed with density functional theory in a plane-wave PAW code, using PBEsol, a GGA functional, with spin. DFT starts from a learned potential's guess (PET-MAD or PET-OMat) where that lies near the starting structure, and from the starting structure too where the guess goes far. A few collinear magnetic orders are tried wherever a moment survives, and the relaxation keeps the starting symmetry unless such an order lowers it. All this is at 0 K, for perfectly ordered crystals, without zero-point energy, spin–orbit coupling, a Hubbard U or long-range dispersion forces."}, "structure": {"cell": {"a": 18.858, "b": 10.678, "c": 8.62}, "sites": [["Ba", "4a", 0, 0.0883, 0], ["Ba", "4a", 0, 0.3254, 0.3683], ["Ba", "8b", 0.174, 0.2503, 0.7056], ["B", "4a", 0, 0.3248, 0.7746], ["B", "8b", 0.0651, 0.4159, 0.007], ["B", "8b", 0.1481, 0.2537, 0.1022], ["B", "8b", 0.164, 0.1004, 0.3152], ["B", "8b", 0.1807, 0.0315, 0.0502], ["B", "8b", 0.1895, 0.468, 0.0265], ["O", "4a", 0, 0.2406, 0.6583], ["O", "4a", 0, 0.4769, 0.0483], ["O", "8b", 0.0632, 0.3642, 0.845], ["O", "8b", 0.0797, 0.3132, 0.1141], ["O", "8b", 0.1218, 0.4874, 0.5128], ["O", "8b", 0.1421, 0.1423, 0.0025], ["O", "8b", 0.1552, 0.0817, 0.4709], ["O", "8b", 0.1668, 0.0008, 0.2156], ["O", "8b", 0.1721, 0.2203, 0.2614], ["O", "8b", 0.2028, 0.3407, 0.0366], ["O", "8b", 0.2428, 0.445, 0.5292], ["F", "4a", 0, 0.0854, 0.2949]], "relaxed_in": "PBEsol", "starting_structure": "a measured one from the Crystallography Open Database", "before_relaxation": {"space_group": "Cmc2_1", "cell": {"a": 18.811, "b": 10.715, "c": 8.603}, "sites": [["Ba", "4a", 0, 0.0865, 0], ["Ba", "4a", 0, 0.3266, 0.3717], ["Ba", "8b", 0.1743, 0.2508, 0.7132], ["B", "4a", 0, 0.3301, 0.7835], ["B", "8b", 0.0645, 0.4166, 0.0134], ["B", "8b", 0.1469, 0.2542, 0.1118], ["B", "8b", 0.1617, 0.0993, 0.3238], ["B", "8b", 0.1805, 0.0322, 0.059], ["B", "8b", 0.1903, 0.4664, 0.0361], ["O", "4a", 0, 0.2413, 0.6697], ["O", "4a", 0, 0.4785, 0.0554], ["O", "8b", 0.0621, 0.3686, 0.8509], ["O", "8b", 0.079, 0.3133, 0.1162], ["O", "8b", 0.1223, 0.4896, 0.5211], ["O", "8b", 0.143, 0.1431, 0.0106], ["O", "8b", 0.1534, 0.0794, 0.4788], ["O", "8b", 0.1665, 0.0025, 0.2238], ["O", "8b", 0.168, 0.2201, 0.2725], ["O", "8b", 0.2033, 0.3413, 0.0495], ["O", "8b", 0.2431, 0.4474, 0.5357], ["F", "4a", 0, 0.0881, 0.2976]]}}, "values": {"volume_Å3_per_atom": 12.05, "density_g_per_cm3": 3.85, "formation_energy_eV_per_atom": -2.77, "band_gap_eV": 5.04, "least_direct_gap_eV": 5.04, "magnetic_order": "none"}, "measured": ["Measured at an unlisted temperature: a = 18.811 Å, b = 10.715 Å and c = 8.603 Å (Wu et al., Journal of the American Chemical Society, 2013; COD 4119492). The relaxed volume is 0.1% larger. In the measured cell, the relaxed fractional coordinates put every atom within 0.09 Å of its measured place."], "notes_on_the_results": {"notes": ["Relaxed Ba₄B₁₁O₂₀F: space group Cmc2_1, 72 atoms in the primitive cell, 12.05 Å³ per atom, 3.85 g/cm³", "Neighbours: Ba1 has 2 F at 2.54 and 2.56 Å and 9 O (4 at 2.74 to 3.00 and 5 at 3.36 to 3.45 Å) [3 more O at 3.77 Å]. Ba2 has 7 O (4 at 2.62 to 2.66 and 3 at 3.13 to 3.20 Å) and 1 F at 2.64 Å [4 more O at 3.53 to 3.56 Å]. Ba3 has 10 O at 2.69 to 3.31 Å [3 more O at 3.82 to 3.92 Å]. B1, B4 and B6 have 3 O at 1.35 to 1.40 Å. B2, B3 and B5 have 4 O at 1.43 to 1.50 Å. O1 has 1 B at 1.35 Å and 4 Ba (1 at 2.66, 2 at 3.31 and 1 at 3.36 Å). O2, O3, O7, O8 and O11 have 2 B at 1.37 to 1.50 Å (116 to 127° apart) and 1 Ba at 2.62 to 2.88 Å. O4 has 2 B at 1.44 and 1.46 Å (117° apart) and 2 Ba at 2.66 and 3.00 Å. O5 and O10 have 2 B at 1.37 to 1.50 Å (116 to 120° apart) and 2 Ba at 2.91 to 3.18 Å. O6 has 2 B at 1.45 and 1.47 Å (117° apart) and 2 Ba at 2.74 and 2.87 Å. O9 has 2 B at 1.37 and 1.49 Å (120° apart) and 1 Ba at 2.96 Å. F has 3 Ba (1 at 2.54, 1 at 2.56 and 1 at 2.64 Å). The shortest Ba–B distance is 3.19 Å.", "DFT ends in this structure both from the starting structure and from a learned potential's guess.", "Formation energy: −2.770 eV per atom, from bcc Ba (space group Im-3m), α-rhombohedral B (space group R-3m), O₂ molecules and F₂ molecules.", "Magnetism: no moments survive from a start with parallel spins.", "Band gap (PBEsol): 5.04 eV, direct, at Γ. The valence bands are as high at a point near k = (0.58, 0.06, 0.28), to within 0.01 eV. Here k is in the reciprocal axes of the conventional cell."]}, "run_times": {"this_calculation": ["The learned potential PET-MAD, first guess at the structure, which DFT may not use (72 atoms): 32 s on 4 vCPUs (AMD EPYC).", "PBEsol single point, 3 runs (72 atoms): from 23 s to 34 s (both of those: 16 k-points, spin-polarised) on 16 vCPUs, summing to 84 s.", "PBEsol relaxation, 2 runs (72 atoms): 14 s (8 k-points, 6 steps) and 34 s (16 k-points, 8 steps) on 16 vCPUs (AMD EPYC).", "PBEsol single point with band energies, 2 runs (72 atoms, 16 k-points): 30 s (bands at 14 k-points) and 39 s (bands at 40 k-points) on 16 vCPUs.", "Together these used 56 vCPU-minutes."]}}